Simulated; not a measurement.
{"subject": "Segregation of Cl in place of Sc to the coincidence interface of Al3Sc(111) with O-terminated α-quartz SiO2(0001)", "series": ["Guests in place of Sc at the coincidence interface of Al3Sc(111) with O-terminated α-quartz SiO2(0001), in which the guest changes", "Cl in place of Sc at the interfaces of Al3Sc (L12), in which the other material or the faces that meet changes"], "method": "Plane-wave PAW r²SCAN, at a cutoff of 540 eV, with no spin–orbit coupling, zero-point energy or entropy. The periodic cell has 148 sites and one guest for every 0.87 nm² of the interface, 10.0 Å from its images. Its size is fixed, and its second interface, whose atoms are held, is 15.5 Å away across the Al3Sc. The learned potential PET-MAD proposed forms at the interface from 31 starts. r²SCAN relaxed 4 of those forms, mostly the likeliest to be lowest. The perfect crystal, in a cell of 108 sites, was searched likewise. Throughout, the perfect crystal included, the guest replaces one Sc atom. It may prefer another sort of site, which isn't compared here. A guest beside a vacancy wasn't tried, and a large one may lie lower there. Nor was it tried on the sites of the SiO2 or inside that, where it may lie lower. Relaxations ran to 0.015 eV/Å, looser than the program's default, on 4 k-points with a Gaussian smearing of 0.25 eV. Each energy is a single point on 27 k-points, at a smearing of 0.15 eV, with a search for lower electronic states, extrapolated to no smearing. In those the program solves a few k-points and interpolates to the rest, which isn't its default, and the search's trials take a coarser mesh. The other cells' meshes are about as dense. The other methods are such single points on r²SCAN's lowest structures, scaled to their own volume of Al3Sc: PBEsol (510 eV, lengths × 0.9961) and RPBE (510 eV, lengths × 1.0128). Neighbours are an element's atoms up to 1.25 times as far as its nearest. A Bader charge is left out where the program warned that the basins are ill-defined. A segregation energy is a form's energy less that of the guest's lowest form in the perfect crystal, so a negative one means that the interface binds it. Whether the guest would dissolve or precipitate isn't tested.", "known_errors": "In our tests on 6 cases at interfaces, twice the area moved the lowest segregation energy by 0.04 eV on average (8% of the mean size, and at most 0.11 eV), and the change in the work of separation by 0.07 eV on average (8% of the mean size, and at most 0.18 eV). Harder searches on other potentials found a form over 0.05 eV lower, in the bulk or at the interface, in none of 20 random cases, and on the faces in 4 of 20. None of those tests had a compound wire or SiO2. ", "lab_check": "Too few measurements could be compared to pass or fail our segregation energies at interfaces. Against the only one, a loosely measured enthalpy at Al's interface with Al₂O₃, r²SCAN bound the guest too weakly, by 57% of the measured size.", "clean_interface": {"method": "r²SCAN", "surface_cells_of_wire_and_partner": [3, 4], "angle_between_their_shortest_lattice_vectors_deg": 30.0, "wire_strain_percent": 0, "partner_principal_strains_percent": [1.7, 1.7], "wire_thickness_A": 15.5, "partner_thickness_A": 10.6, "wire_atoms_in_a_full_layer": 12, "wire_atoms_added_at_the_interface": 8, "wires_outer_layers": [{"atoms": 8, "spacing_from_the_partners_first_layer_A": 1.27}], "pairs_across_the_interface": {"Al-O": {"shortest_A": 1.75, "within_2.24_A": {"pairs_per_nm2": 10.4, "mean_A": 1.86}}, "Al-Si": {"shortest_A": 2.98}, "Sc-O": {"shortest_A": 2.05, "within_2.83_A": {"pairs_per_nm2": 6.9, "mean_A": 2.21}}, "Sc-Si": {"shortest_A": 3.06, "within_3.37_A": {"pairs_per_nm2": 2.3, "mean_A": 3.07}}}, "parted_face": "The faces keep the interface's own arrangement or number of atoms, so they aren't both perfect.", "work_of_parting_one_layer_within_the_wire_J_m2": 2.08, "bonds_that_the_partners_bare_face_formed_A": {"O-O": [1.46, 1.61, 1.62]}, "partner": "Every layer of it has distorted, by 0.23 to 0.9 Å.", "found_by": "learned potentials' searches over translations and the number of the wire's formula units, with the lowest forms relaxed in r²SCAN. The orientation and termination were chosen, and the interface was kept sharp."}, "doubts": ["Some of these results are doubtful; see the notes after them."], "in_the_perfect_crystal": [{"form": "in place of Sc", "r²SCAN": {"site_without_the_guest": {"neighbours": "12 Al at a mean 2.89 Å", "Voronoi_volume_A3": 17.1}, "guest_to_neighbours_A": {"Al": [2.85, 2.85, 2.85, 2.86, 2.86, 2.86, 2.86, 2.86, 2.86, 2.86, 2.86, 2.86]}, "guest_Voronoi_volume_A3": 16.5, "largest_move_of_the_host_A": 0.04, "guest_Bader_charge_e": -1.07}}], "at_the_interface": [{"form": "off its site, 0.3 Å from the plane, with one Sc site (the tightest) left empty 1.6 Å away", "such_places_per_nm2": 1.15, "r²SCAN": {"site_without_the_guest": {"neighbours": "3 O at a mean 2.12 Å", "Voronoi_volume_A3": 17.0}, "guest_off_that_site_A": 1.65, "guest_to_neighbours_A": {"Sc": [2.43], "Al": [2.45], "O": [2.84, 2.95, 2.95, 3.11, 3.19, 3.19, 3.2, 3.43], "Si": [3.05, 3.15, 3.6]}, "guest_Voronoi_volume_A3": 19.9, "largest_move_of_the_host_A": 2.12, "segregation_energy_eV": -4.08}}, {"form": "off its site, 0.8 Å from the plane, with one Sc site left empty 1.9 Å away", "such_places_per_nm2": 1.15, "r²SCAN": {"site_without_the_guest": {"neighbours": "2 O at a mean 2.13 Å and 6 Al at a mean 2.97 Å", "Voronoi_volume_A3": 18.4}, "guest_off_that_site_A": 1.89, "guest_to_neighbours_A": {"Al": [2.36], "Sc": [2.51, 2.96], "O": [2.94, 3.04, 3.06, 3.36, 3.45, 3.59]}, "guest_Voronoi_volume_A3": 21.3, "largest_move_of_the_host_A": 0.48, "segregation_energy_eV": -3.62}}, {"form": "off its site, 0.6 Å from the plane, with one Sc site (the roomiest) left empty 3.7 Å away", "such_places_per_nm2": 1.15, "r²SCAN": {"site_without_the_guest": {"neighbours": "11 Al at a mean 2.96 Å, 2 O at a mean 3.75 Å and 5 Sc at a mean 4.07 Å", "Voronoi_volume_A3": 19.4}, "guest_off_that_site_A": 3.72, "guest_to_neighbours_A": {"Sc": [2.44, 2.45], "Al": [2.61], "O": [2.89, 3.03, 3.03, 3.06, 3.1, 3.12], "Si": [3.21, 3.39, 4.0]}, "guest_Voronoi_volume_A3": 19.7, "largest_move_of_the_host_A": 0.32, "segregation_energy_eV": -3.24}}], "lowest_form": {"segregation_energy_eV": {"r²SCAN": -4.08, "PBEsol": -3.24, "RPBE": -3.44}, "agreement": "The methods agree on the sign. In r²SCAN, PBEsol and RPBE the interface binds the guest. They span 0.84 eV, or 21% of the largest."}, "cohesion": {"method": "The cell is parted between its two materials by 13 Å of vacuum, with a dipole correction, and relaxed. The change in the work of separation is the guest's energy on the faces less that in its lowest form at the interface (Rice and Wang's measure), so a positive one strengthens it and a negative one embrittles it. This is ideal brittle parting, with no plasticity, and it matters only as far as the guest gathers there. r²SCAN relaxed 4 of the potential's forms on the faces. The two materials stay joined at the cell's second interface.", "lab_check": "This sort missed its lab check, of the sign of a guest's effect on adhesion. With the guest in the lowest form that counted on either face, r²SCAN (in some cases r²SCAN+rVV10) had the right sign in 12 of 13 cases where it lowers a measured adhesion, and in 6 of 11 where it raises one (3 of 11 before we found values on oxides' faces unsound, and stopped counting them). With the guest kept on the wire's face those were 9 of 13 and 9 of 11. Most of the measurements are loose, and a bare face can be far more reactive than a real one.", "doubts": ["The bare oxygen-rich face is far more reactive than a real one, and the lowest way of pairing its oxygens wasn't searched for.", "Some of these results are doubtful; see the notes after them."], "with_the_guest_on_the_face_of_the_wire": {"form": "1.9 Å beyond the outermost plane of the face of Al3Sc, with one Sc site left empty 4.8 Å away", "r²SCAN": {"site_without_the_guest": {"neighbours": "7 Al at a mean 2.90 Å"}, "guest_off_that_site_A": 4.84, "guest_to_neighbours_A": {"Sc": [2.3]}, "largest_move_of_the_host_A": 0.22, "guest_Bader_charge_e": -0.7, "change_in_work_function_eV": 1.15, "segregation_energy_eV": -5.11}, "change_in_work_of_separation_eV_per_guest": {"r²SCAN": -1.03, "PBEsol": -1.05, "RPBE": -1.15}, "at_this_coverage": {"r²SCAN": {"J_m2": -0.19, "percent_of_the_clean_work": -3.2}}, "agreement": "The methods agree on the sign. In r²SCAN, PBEsol and RPBE it lowers the work of this parting, which may not be the easiest. They span 0.12 eV, or 10% of the largest."}, "with_the_guest_on_the_face_of_the_other_material": "No value is given. That parting may be the easier one.", "notes_on_the_results": {"doubts": ["In r²SCAN, PBEsol and RPBE, on the faces, the cell without the guest is magnetic, and the guest can change its moments.", "The clean Al3Sc parts more easily within itself, so this isn't where the joint would break, and its own atoms may also gain by staying on the other face.", "So its faces are metastable, and the value of a guest that disturbs them is unsure by up to about 3.8 eV."]}}, "structure": {"about": "The lowest form at the interface, relaxed in r²SCAN, in Å, from the guest outwards. The interface is normal to z.", "cell": [[8.669, 5.005, 0.0], [-8.669, 5.005, 0.0], [-0.989, 0.614, 26.076]], "atoms": "Cl 0.00 0.00 0.00; Sc -1.96 1.38 -0.37; Al 1.91 -1.50 -0.28; O 1.06 0.15 2.63; O 2.83 -0.22 0.79; O -1.76 -2.31 0.50; Si 2.24 0.91 1.86; Al -0.66 0.84 -2.86; O -1.41 -0.64 2.70; Si -2.37 -1.33 1.60; O 1.97 2.26 1.08; O -3.09 -0.09 0.77; O 1.41 -2.76 0.80; Al 0.76 -1.72 -2.78; O -1.41 3.05 0.72; Si -0.18 -0.11 3.59; Al 2.24 0.88 -2.69; Sc -2.14 -1.64 -2.67; Al 1.97 3.46 -0.17; Al -0.52 4.10 -0.57; Al 4.24 -0.36 -0.36; Al -2.01 -3.83 -0.29; Sc 0.78 3.34 -2.84; Al -4.48 0.00 -0.42; O -0.54 1.30 4.31; Al -3.54 0.86 -2.73; O 3.28 1.21 3.04; O -3.37 -2.27 2.44; Al -2.10 3.33 -2.69; Sc 3.64 -1.69 -2.66; O 0.23 -1.19 4.73; O -3.46 2.70 2.23; Al -0.63 -4.13 -2.70; Sc 0.77 0.04 -5.12; Al -2.13 0.01 -5.10; O 5.54 0.03 0.88; O -0.53 -3.67 4.31; Al -0.70 -2.47 -5.10; Al -0.72 2.53 -5.11; O -3.75 0.95 4.27; Al 5.09 0.89 -2.60; Al -5.04 -1.67 -2.49; Si 0.07 2.38 5.36; O -5.87 -0.03 0.76; O 0.29 3.82 4.64; Si 0.06 -2.65 5.40; Si -4.37 2.24 3.51; Al 2.18 -2.49 -5.06; Si -0.22 4.94 3.60; Al 2.23 2.53 -5.11; Si 4.43 2.14 3.65; Al 3.65 0.04 -5.05; O 4.25 -1.49 4.50; O 1.51 1.92 5.93; O -2.75 -0.80 5.93; Si 6.26 -1.19 1.74; Si -4.12 -0.31 5.22; Al -3.58 -2.47 -5.04; O -5.77 1.74 2.89; O -4.78 -1.56 4.44; Al -3.59 2.54 -5.08; O 1.47 -3.24 5.89; Si -6.68 1.08 1.71; O 5.17 1.11 4.67; Al -6.51 0.83 -2.68; O -0.98 2.49 6.57; Sc -5.02 0.02 -5.06; O 3.36 0.12 6.33; Si 4.66 -0.23 5.46; O -0.96 -2.57 6.66; Si 2.25 1.03 7.06; Al -0.69 -0.77 -7.46; Si -2.07 -1.53 7.19; O 7.05 -0.57 2.98; Al 0.76 1.74 -7.46; Al 2.20 -0.77 -7.45; O 1.16 0.09 7.77; Sc -2.15 1.73 -7.45; O -7.82 0.16 2.41; O -5.18 0.12 6.34; Sc 0.76 -3.27 -7.47; Sc 6.52 0.03 -5.06; O -1.40 -0.45 8.15; Al -3.59 -0.78 -7.44; Al -2.14 -3.26 -7.43; Si -1.97 3.42 7.44; Sc 3.65 1.74 -7.45; Al -0.69 4.24 -7.44; O 5.88 -0.63 6.43; Si -0.06 0.14 8.84; O 2.94 2.02 8.14; O 2.99 -2.91 7.93; O -3.18 -2.34 8.07; Al 5.07 -0.76 -7.44; O -3.03 2.48 8.24; Al -5.04 1.74 -7.45; Al -7.91 0.06 -5.11; O -0.35 1.62 9.35; Si -6.35 0.97 7.01; O -1.08 4.34 8.46; Al -0.69 0.91 -9.81; Al -6.46 -0.76 -7.46; Al 0.75 -1.56 -9.84; O 3.90 -0.79 9.25; Al 2.18 0.93 -9.85; O 0.34 -0.84 10.09; Sc -2.16 -1.59 -9.80; Si 0.37 4.74 9.04; Si -4.52 2.69 8.86; Si -4.50 -2.37 8.98; Sc 0.75 3.45 -9.82; Al -3.62 0.92 -9.80; Sc 3.63 -1.57 -9.82; Al -0.70 -4.07 -9.78; O -7.28 -0.09 7.81; O 0.45 -3.95 9.98; Al 2.19 -4.07 -9.84; O 0.88 3.68 10.26; O -4.97 -1.01 9.72; Al 5.05 0.94 -9.80; Al -5.04 -1.58 -9.83; Al -0.34 2.30 11.00; O 4.36 1.69 10.34; O -4.66 1.81 10.29; Al 1.35 -0.07 11.50; Al 4.02 -0.10 10.92; Sc -0.25 -2.49 11.37; Al 6.52 -1.58 -9.77; Al -2.01 -0.14 11.71; Sc 2.56 2.56 11.46; Al -4.56 0.05 11.14; Al -2.16 0.14 -12.07; Al 2.75 -2.45 11.72; Sc 0.73 0.19 -12.31; Al -3.04 -2.66 11.67; Sc -3.10 2.43 11.73; Al -0.68 -2.39 -12.14; Al -0.72 2.66 -12.09; Al 2.15 -2.35 -12.19; Al 2.17 2.63 -12.20; Al 3.64 0.18 -12.21; Al -3.54 -2.39 -12.28; Al 0.70 -4.85 -12.22; Sc -5.04 0.07 -12.27; Al 5.06 -2.41 -12.12; Al 6.82 -0.14 11.70; Sc 6.48 0.09 -12.06; Al -7.60 0.08 11.58"}, "notes_on_the_results": {"doubts": ["A form that counts at the interface moves three or more of the host's atoms by over 0.6 Å in this narrow cell, so its energy may depend on the coverage. "]}, "run_times": ["relaxations with the learned potential PET-MAD, which propose the guest's sites, 3 runs (108 to 148 atoms): 104 to 460 s each on 16 vCPUs (AMD EPYC).", "r²SCAN relaxation, 10 runs (108 to 148 atoms): 58 to 752 s each on 8 vCPUs (AMD EPYC, Intel Xeon).", "r²SCAN single point, with a search for lower electronic states, in the DFT code, 2 runs (108 atoms): 312 to 398 s each on 8 vCPUs (AMD EPYC).", "PBEsol stresses of the perfect crystal, for its lattice, in the DFT code (4 atoms): 5 s on 16 vCPUs (AMD EPYC).", "PBEsol single point, with a search for lower electronic states, in the DFT code, 2 runs (108 atoms): 141 to 146 s each on 8 vCPUs (AMD EPYC).", "RPBE stresses of the perfect crystal, for its lattice, in the DFT code (4 atoms): 5 s on 16 vCPUs (AMD EPYC).", "RPBE single point, with a search for lower electronic states, in the DFT code, 2 runs (108 atoms): 149 to 171 s each on 8 vCPUs (AMD EPYC).", "r²SCAN single point, with a search for lower electronic states, in the DFT code, 4 runs (148 atoms): 32 to 57 s each on one H200.", "r²SCAN single point, with a search for lower electronic states, in the DFT code, 3 runs (148 atoms): 496 to 719 s each on 16 vCPUs (AMD EPYC, Intel Xeon).", "PBEsol single point, with a search for lower electronic states, in the DFT code, 5 runs (148 atoms): 16 to 41 s each on one H200.", "RPBE single point, with a search for lower electronic states, in the DFT code, 5 runs (148 atoms): 18 to 42 s each on one H200.", "r²SCAN relaxation, 6 runs (148 atoms): 21 to 34 s each on one H200."]}